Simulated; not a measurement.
{"formula": "NaCa2ReN4", "space_group": "Pmn2_1", "property": "relaxed structure and formation energy", "method": {"name": "r²SCAN", "program": "dft", "known_error": "On compounds other than oxides and halides in our tests, it missed measured formation enthalpies by 0.06 eV per atom and volumes by 1.6% on average. Its competing phases and elements may have used any of our builds. Put on one zero, their energies agreed within 0.13 meV per atom in nine of ten, but about one magnetic run in fifty ended in another state."}, "notes": ["A learned potential took the relaxation's first steps, and DFT finished it. No distortion of lower symmetry was looked for, except any that an order of spins or orbitals brings, so the crystal may be unstable against one.", "The values with spin–orbit coupling rest on a further run, with no atom moved. All the others leave it out.", "The hull is built from a list of measured and predicted phases of these elements, in the same method. Most of those were relaxed by a learned potential and then loosely by DFT, which in a few left the potential's cell as it was.", "In our tests the cohesive energies of 22 transition metals missed by 0.4 eV per atom on average, and a compound carries its elements' errors in proportion.", "A label such as N1 counts that element's sites, in the structure's order.", "The formation energy is relative to bcc Na, fcc Ca, hcp Re and N₂ molecules.", "Our list of phases has no other structure of this formula, so none was compared.", "The gap in r²SCAN is typically 20 to 30% too narrow, by our tests."], "values": {"formation_energy_eV_per_atom": -0.931, "energy_above_hull_meV_per_atom": 0, "cohesive_energy_eV_per_atom": 4.92, "band_gap_eV": 3.12, "gap_is_direct": false, "least_direct_gap_eV": 3.19, "density_g_per_cm3": 4.39, "volume_Å3_per_atom": 16.32, "magnetic_order": "none", "formation_energy_with_spin_orbit_eV_per_atom": -0.923, "band_gap_with_spin_orbit_eV": 3.05, "least_direct_gap_with_spin_orbit_eV": 3.12, "dimensions_of_bonding": 3, "is_polar": true, "nearest_neighbours_Å": {"Re–N": 1.79, "Ca–N": 2.26, "Na–N": 2.3}, "neighbours": {"Na": "5 N (4 at 2.30 to 2.58 and 1 at 2.93 Å) [distorted NaN₅ trigonal bipyramid]", "Ca": "5 N (4 at 2.26 to 2.43 and 1 at 2.94 Å)", "Re": "4 N (1 at 1.79, 1 at 1.82 and 2 at 1.83 Å) [ReN₄ tetrahedron, angles 105 to 115°]", "N1": "1 Re at 1.82 Å, 2 Ca at 2.34 Å and 2 Na at 2.43 and 2.93 Å", "N2": "1 Re at 1.79 Å, 2 Ca at 2.26 Å and 1 Na at 2.30 Å", "N3": "1 Re at 1.83 Å, 3 Ca (1 at 2.38, 1 at 2.43 and 1 at 2.94 Å) and 1 Na at 2.58 Å"}, "shortest_distances_of_other_pairs_Å": {"Na–Re": 3.26, "Ca–Re": 3.26, "Na–Ca": 3.39, "Ca–Ca": 3.55}, "lowest_mixture_of_other_formulas": [{"formula": "Ca4ReN5", "space_group": "I4", "share_of_atoms": 0.625, "formation_energy_eV_per_atom": -1.036, "structure_is_from": "Alexandria"}, {"formula": "Na3ReN3", "space_group": "P2_1/c", "share_of_atoms": 0.219, "formation_energy_eV_per_atom": -0.468, "structure_is_by_analogy": true}, {"formula": "NaReN2", "space_group": "P6_3/mmc", "share_of_atoms": 0.125, "formation_energy_eV_per_atom": -0.493, "structure_is_from": "our own calculations"}, {"formula": "N2", "space_group": "Pa-3", "share_of_atoms": 0.031, "formation_energy_eV_per_atom": -0.016, "structure_is_from": "the Materials Project"}], "energy_above_that_mixture_meV_per_atom": -120}, "structure": {"cell": {"a": 7.893, "b": 6.257, "c": 5.289}, "sites": [["Na", "2a", 0, 0.1695, 0], ["Ca", "4b", 0.2433, 0.3109, 0.4998], ["Re", "2a", 0, 0.8206, 0.4574], ["N", "2a", 0, 0.1015, 0.5473], ["N", "2a", 0, 0.8157, 0.1192], ["N", "4b", 0.1964, 0.6842, 0.5486]], "relaxed_in": "r²SCAN", "before_relaxation": {"source": "a calculated one from the Alexandria database", "space_group": "Pmn2_1", "cell": {"a": 7.809, "b": 6.269, "c": 5.545}, "sites": [["Na", "2a", 0, 0.1646, 0], ["Ca", "4b", 0.245, 0.3113, 0.4984], ["Re", "2a", 0, 0.8178, 0.4722], ["N", "2a", 0, 0.1002, 0.5629], ["N", "2a", 0, 0.8114, 0.1441], ["N", "4b", 0.1981, 0.6812, 0.5702]]}}, "notes_on_the_results": {"notes": ["Through its 5 N, Na shares edges with 4 Ca and 1 Re, and corners with 2 Na (Na–N–Na 162°), 4 Ca and 3 Re. Through its 5 N, Ca shares edges with 2 Na, 2 Ca and 1 Re, and corners with 2 Na, 4 Ca (Ca–N–Ca 110 to 159°) and 3 Re. Through its 4 N, Re shares edges with 1 Na and 2 Ca, and corners with 3 Na and 6 Ca.", "The relaxed crystal is itself among the listed phases, one from Alexandria.", "No moments survive from a start with parallel spins.", "The band gap is indirect, from the zone-boundary point k = (0.5, 0, 0.5) to the zone-boundary point k = (0.5, 0.5, 0.5). The least direct gap lies at the zone-boundary point k = (0.5, 0.5, 0.5). Here k is in the reciprocal axes of the conventional cell."]}, "run_times": {"relaxation_and_ground_state": ["The learned potential PET-MAD, first guess at the structure, which DFT may not use (16 atoms): 12 s on 4 vCPUs (AMD EPYC).", "r²SCAN single point, 3 runs (16 atoms): from 10 s (24 k-points) to 42 s (144 k-points) on 4 vCPUs, summing to 71 s.", "r²SCAN relaxation (16 atoms, 36 k-points, 7 steps): 31 s on 4 vCPUs (Intel Xeon).", "r²SCAN single point with band energies (16 atoms, 36 k-points, bands at 73 k-points): 10 s on 16 vCPUs (AMD EPYC).", "r²SCAN single point with band energies, 2 runs (16 atoms, 36 k-points): 22 s (bands at 15 k-points) and 47 s (bands at 45 k-points) on 4 vCPUs.", "r²SCAN+SOC single point with band energies (16 atoms, 24 k-points, bands at 14 k-points): 18 s on 16 vCPUs (Intel Xeon).", "Together these used 20 vCPU-minutes."]}}